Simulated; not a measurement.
{"step": "CHCHCHCHCHC* → CHCHCCHCHC* + H*", "face": "Ni(111)", "about": "Part of a network of reactions for the thermal atomic layer deposition of Ni on itself. The slab was cut from the crystal at rev-vdW-DF2's lattice (a = 3.497 Å), and is 6.1 Å thick, with its lowest 50% of atoms held. It's a magnet in rev-vdW-DF2, with up to 0.7 μB on an atom, and the learned potentials that proposed its structures take no spin. In rev-vdW-DF2's tests of this slab with Cl, CO and an adatom, a finer k-mesh than the energies' moved an energy of adsorption by up to 0.01 eV (0.8%), a wider cell (where the site was the same) by 0.007 eV (0.4%), and more held layers by 0.01 eV (0.6%), where the percentages are of those energies' mean size. r²SCAN+rVV10 makes the clean slab a stronger magnet than rev-vdW-DF2 does (0.81 μB an atom against 0.65), and can stand apart on it: counted from CH₄ and H₂, it puts a C atom 0.48 eV higher, against at most 0.13 on the pure metals without spin.", "method": "Plane-wave PAW DFT in our DFT code. rev-vdW-DF2 made the structures and vibrations, from starts that learned potentials proposed, and r²SCAN+rVV10, optB88-vdW and RPBE are single points on those structures. optB88-vdW is close kin to rev-vdW-DF2, so their agreement shows little, and RPBE has no dispersion, so it binds large fragments too weakly. A star marks what is adsorbed. Each fragment is alone in its cell on a clean face, where a film that grows is crowded and rough. Energies are electronic, with no zero-point energy unless they say so. The slab is Ni64, with its lowest 32 atoms held, in a cell of 0.85 nm² by 22.5 Å, with a dipole correction. Its k-mesh is 2×2 shifted for structures and 3×3 shifted for energies, which are extrapolated from a Gaussian smearing of 0.2 eV. Each energy had a search for lower electronic states. rev-vdW-DF2's also tested for a magnet, and the other methods have spin only where it found one. Wavenumbers are with the slab held still, so by the reduced mass the stretch of a bond to one of its atoms is too low, by up to about half where that atom is much the lighter. Reactants and products are each at their lowest found, and apart, from runs that aren't among those timed here. Atoms count as bonded within 1.22 times the sum of their covalent radii plus 0.1 Å, and hollows of different stacking aren't told apart.", "search": "The learned potential PET-MAD began 18 scans and 40 guesses with the bonds half made, and refined the lowest, which it also tried at 24 other places. Another learned potential climbed from 32 copies of the lowest tops. DFT tried 3 of the lowest paths, and a lower one may exist. Moves between sites and conformers are taken to be faster than the step. One calculator jumped between all these structures, which is the likely cause of any warning on its trajectory's energy.", "known_errors": ["Against 15 barriers of small molecules on Ru, Rh, Ir and NiAl, derived from measurements (three are those of functionals that match molecular beams, one of them RPBE), the mean absolute error was 0.41 eV (46% of the mean size) in rev-vdW-DF2, 0.50 (55%) in r²SCAN+rVV10, 0.35 (39%) in optB88-vdW and 0.16 (18%) in RPBE. On average rev-vdW-DF2 put the 7 from the gas 0.56 eV (77%) too low, the 5 splittings on the surface 0.29 eV (31%) too low and the 3 recombinations 0.28 eV (22%) too high. In rev-vdW-DF2, 29 differences between them of over 0.2 eV (0.87 on average) were 58% off, and 86% had the right sign. So rev-vdW-DF2 missed our pass mark (0.2 eV and 25%, with differences under 50% off and 85% right in sign). RPBE met it. Trends between faces are barely tested. No measured case had a halogen, a precursor or a large ligand, or was on Mo or a silicide.", "A random 162 steps were searched again on PET-MAD alone, about three times as hard and from another seed. In rev-vdW-DF2 its top was over 0.1 eV lower (about 14% of a typical barrier) in 24, and that much higher in 11. Only 10 of the lower ones were converged saddles that lead to the products, and those were at most 0.5 eV lower.", "As a test of the program alone, VASP made r²SCAN+rVV10 single points on the same structures for 1099 steps of smaller fragments without spin. Its barriers differed from our DFT code's by a mean 0.004 eV (0.6% of their mean size), and by at most 0.03."], "outcome": "The top is a saddle that was converged on DFT's forces, with a negative curvature along its mode. DFT relaxations from its two sides gave the structures before and after it. Those could stop at 0.05 eV/Å, so either may be a shelf and no true minimum.", "top_above_the_reactants_eV": {"rev-vdW-DF2": 0.64, "r²SCAN+rVV10": 0.71, "optB88-vdW": 0.7, "RPBE": 0.7, "range": "0.07 eV, 10% of their mean size (0.07 eV without RPBE)"}, "reaction_energy_eV": {"rev-vdW-DF2": 0.07, "r²SCAN+rVV10": 0.1, "optB88-vdW": 0.1, "RPBE": 0.13, "range": "0.06 eV, of values near zero (0.03 eV without RPBE)", "signs": "agree"}, "rates": {"about": "By transition-state theory, at kT/h over the highest in free energy of the top and the two sides, with no tunnelling, diffusion or count of equivalent paths. Where two fragments meet, a constant is per site, and is to be multiplied by both coverages. The adsorbate's atoms vibrate harmonically on a rigid slab, with imaginary modes and those under 50 cm⁻¹ raised to that, which understates the entropy of what is loosely bound.", "°C": [200, 300, 400], "forward": {"rev-vdW-DF2_zero_point_change_to_the_top_eV": -0.18, "rev-vdW-DF2_prefactor_over_the_top_at_300_°C_per_s": "1.4e+13", "log10_rate_constant_per_s": {"rev-vdW-DF2": [8.1, 9.1, 9.8], "r²SCAN+rVV10": [7.4, 8.5, 9.2], "optB88-vdW": [7.5, 8.6, 9.3], "RPBE": [7.4, 8.5, 9.3], "range": [0.7, 0.6, 0.6], "range_without_RPBE": [0.7, 0.6, 0.6]}}, "backward": {"rev-vdW-DF2_zero_point_change_to_the_top_eV": -0.03, "rev-vdW-DF2_prefactor_over_the_top_at_300_°C_per_s": "1.0e+13", "log10_rate_constant_per_s": {"rev-vdW-DF2": [7.3, 8.3, 9.1], "r²SCAN+rVV10": [6.8, 8.0, 8.8], "optB88-vdW": [6.9, 8.0, 8.8], "RPBE": [7.2, 8.3, 9.0], "range": [0.5, 0.3, 0.3], "range_without_RPBE": [0.5, 0.3, 0.3]}}}, "in_rev-vdW-DF2": {"apart": {"CHCHCHCHCHC*": "C to 3 Ni (×2); C to 1 Ni (×4)", "CHCHCCHCHC*": "C to 3 Ni (×2); C to 1 Ni (×3); C to 2 Ni", "H*": "H to 3 Ni"}, "along_the_path": {"before": {"eV_against_the_top_on_the_structures_mesh": -0.28, "parting_C6–H7_Å": 1.15, "bonded": "C to 3 Ni (×2); C to 1 Ni (×4); H to 1 Ni"}, "top": {"eV_against_the_top_on_the_structures_mesh": 0.0, "parting_C6–H7_Å": 1.6, "bonded": "C to 3 Ni (×2); C to 1 Ni (×3); C to 2 Ni; H to 1 Ni"}, "after": {"eV_against_the_top_on_the_structures_mesh": -0.44, "parting_C6–H7_Å": 2.53, "bonded": "C to 3 Ni (×3); C to 1 Ni (×3); H to 3 Ni"}}, "at_the_top": {"bonds_to_the_slab_Å": {"C1–Ni(s)": [1.83, 1.87, 1.88], "C2–Ni(s)": [2.09], "C4–Ni(s)": [2.26], "C6–Ni(s)": [1.88, 2.16], "H7–Ni(s)": [1.52], "C8–Ni(s)": [2.06], "C10–Ni(s)": [1.92, 2.03, 2.1]}, "own_bonds_Å": {"C1–C2": 1.43, "C2–C4": 1.45, "C4–C6": 1.43, "C6–C8": 1.45, "C8–C10": 1.43}, "bader_charge_e": -1.08, "bader_charges_e": {"C1": -0.44, "C2": -0.07, "C4": -0.07, "C6": -0.22, "C8": -0.08, "C10": -0.36}, "work_function_eV": {"clean": 5.33, "with_it": 4.41}, "d_band_centre_of_the_bonded_atoms_when_clean_eV": -1.46, "moment_of_the_cell_μB": {"clean": 41.45, "with_it": 37.97}, "largest_move_of_a_slab_atom_Å": 0.23, "wavenumbers_cm-1": "898i 159 168 246 308 311 370 402 439 452 484 517 539 556 686 695 760 850 867 963 1014 1131 1152 1168 1189 1307 1328 1390 1771 2819 2994 3003 3019", "structure_Å": "C1 0.00 0.00 1.21; C2 -0.03 1.18 2.01; H3 -0.92 1.34 2.63; C4 1.00 2.19 2.16; H5 0.83 2.94 2.95; C6 2.30 2.12 1.56; H7 2.76 0.61 1.30; C8 3.47 2.83 2.02; H9 3.37 3.52 2.87; C10 4.76 2.57 1.46; H11 5.60 2.98 2.07; Ni(s) -1.30 -0.87 0.17; Ni(s) -0.18 1.36 -0.07; Ni(s) 1.16 -0.89 0.11; Ni(s) 1.13 3.36 0.23; Ni(s) 2.41 1.18 -0.06; Ni(s) 3.60 3.48 0.07; Ni(s) 6.08 3.41 0.05; Ni(s) 4.91 1.24 0.09"}}, "run_times": ["a search for a fragment's poses with the learned potential PET-MAD (75 atoms): 688 s on 16 vCPUs (Intel Xeon).", "a search for a step's saddles with the learned potential PET-MAD (75 atoms): 652 s on 16 vCPUs (AMD EPYC).", "rev-vdW-DF2 search for a saddle and its ends in our DFT code, with the learned potential PET-MAD choosing the steps, 2 runs (75 atoms): 693 to 1,042 s each on 16 vCPUs (AMD EPYC).", "rev-vdW-DF2 relaxation of a slab in our DFT code (64 atoms): 78 s on 16 vCPUs (AMD EPYC).", "rev-vdW-DF2 single point on a slab in our DFT code, with a search for lower electronic states, 3 runs (64 to 75 atoms): 145 to 168 s each on 16 vCPUs (AMD EPYC, Intel Xeon).", "r²SCAN+rVV10 single point on a slab in our DFT code, with a search for lower electronic states, 2 runs (64 to 75 atoms): 536 to 550 s each on 16 vCPUs (AMD EPYC, Intel Xeon).", "optB88-vdW single point on a slab in our DFT code, with a search for lower electronic states, 2 runs (64 to 75 atoms): 158 to 202 s each on 16 vCPUs (AMD EPYC).", "RPBE single point on a slab in our DFT code, with a search for lower electronic states, 2 runs (64 to 75 atoms): 316 to 456 s each on 16 vCPUs (Intel Xeon).", "searches for saddles and their ends with a learned potential, and not DFT (75 atoms): 11 s on one shared H100.", "rev-vdW-DF2 force constants of an adsorbate by finite differences in our DFT code, 2 runs (75 atoms): 731 to 792 s each on 16 vCPUs (AMD EPYC)."]}